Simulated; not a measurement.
{"formula": "BaSbO2F", "space_group": "Cmcm", "property": "effective masses", "method": {"name": "r²SCAN without spin–orbit coupling or phonons, as the bare bands' conductivity masses, averaged over each edge's carriers at 300 K", "program": "The DFT code and BoltzTraP2 26.3.1", "known_error": "We have no test on bands as narrow as its holes', whose masses depend strongly on the functional, and whose real carriers often hop as small polarons, while in our tests the electrons' masses of 12 semiconductors were 8% off HSE06's."}, "notes": ["A carrier's mass is the harmonic mean over directions.", "The distance to the next band is the least at one k-point, among the states within 0.1 eV of the edge.", "Coordinates of k are in the reciprocal axes of the conventional cell.", "The remaining notes are on the crystal's structure and ground state.", "The gap in r²SCAN is typically 20 to 30% too narrow, by our tests."], "values": {"electron_mass_mₑ": 0.91, "electron_masses_by_direction_mₑ": {"along c": 0.49, "along a": 0.8, "along b": 28}, "electron_density_of_states_mass_mₑ": 2.3, "effective_density_of_conduction_states_at_300_K_per_cm3": 9e+19, "conduction_bottom_at": "near k = (0.47, 0, 0)", "distance_to_the_next_conduction_band_eV": 1.1, "hole_mass_mₑ": 4.7, "hole_masses_by_direction_mₑ": {"along c": 2.0, "along a": 9.7, "along b": 34}, "hole_density_of_states_mass_mₑ": 8.0, "effective_density_of_valence_states_at_300_K_per_cm3": 5.6e+20, "valence_top_at": "zone-boundary point k = (0.5, 0.5, 0)", "distance_to_the_next_valence_band_eV": 0.87}, "structure": {"cell": {"a": 5.56, "b": 12.583, "c": 5.328}, "sites": [["Ba", "4c", 0, 0.1456, 0.25], ["Sb", "4c", 0, 0.4282, 0.25], ["O", "8e", 0.2735, 0, 0], ["F", "4c", 0, 0.7573, 0.25]], "relaxed_in": "r²SCAN", "starting_structure": "a calculated one from the Open Quantum Materials Database"}, "ground_state": {"method": "r²SCAN", "program": "dft", "energy_above_hull_meV_per_atom": 86, "magnetic_order": "none"}, "notes_on_the_results": {"notes": ["The conduction band comes within 0.02 eV of its bottom at the zone-boundary point k = (0.5, 0.5, 0) too."]}, "run_times": {"this_property": ["r²SCAN single point with band energies, 3 runs (10 atoms, 48 k-points): from 6 s (bands at 1 k-point) to 13 s (bands at 62 k-points) on 4 vCPUs (AMD EPYC), summing to 31 s.", "r²SCAN single point with band energies, 4 runs (10 atoms, 48 k-points): from 12 s (bands at 249 k-points) to 15 s (bands at 320 k-points) on 16 vCPUs (AMD EPYC), summing to 55 s.", "BoltzTraP2, band interpolation and Boltzmann transport (10 atoms, 2 bands, 614 irreducible k-points): 24 s on 4 vCPUs (AMD EPYC).", "Together these used 18 vCPU-minutes."]}}